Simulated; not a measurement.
{"formula": "GaN", "space_group": "P6_3mc", "property": "an insulator's onset of absorption, refractive index and limiting solar efficiency", "method": {"name": "an absorption spectrum, starting from the crystal as relaxed in r²SCAN", "program": "dft", "settings": {"gap": "G0W0", "wavelength": 589, "thickness": 500}, "run_in": "r²SCAN", "by_quantity": ["optical gap: r²SCAN with independent particles and G₀W₀'s gap, where absorption reaches 1 per μm", "band gap: G₀W₀ from r²SCAN", "birefringence: r²SCAN with independent particles and G₀W₀'s gap, at 589 nm; in size", "birefringence: r²SCAN with independent particles and G₀W₀'s gap, at long wavelengths; in size", "electronic permittivity: r²SCAN with independent particles and G₀W₀'s gap; a mean over directions", "refractive index: r²SCAN with independent particles and G₀W₀'s gap, at 589 nm; a mean over directions", "refractive index: r²SCAN with independent particles and G₀W₀'s gap, at long wavelengths; a mean over directions"], "in_general": "Direct transitions are summed as independent particles, usually on r²SCAN's bands, and all are moved by one shift, to the chosen method's least direct gap. Excitons, local fields, phonons and spin–orbit coupling are left out. Abbe numbers are typically a quarter too high, and absorption near the edge is often only half the measured. The DFT code gives the shifted dielectric function and the gap's transitions, from few k-points, since it interpolates by k·p theory. Our own scripts work out the absorption, indices, Kane energy and a film's limiting efficiency under NREL's ASTM G173 spectrum.", "caveats": ["A shift to G₀W₀'s gap, with no excitons to draw the absorption back down, tends to make the index and its dispersion too low, most where the gap is wide."]}, "notes": ["A shift to G₀W₀'s gap, with no excitons to draw the absorption back down, tends to make the index and its dispersion too low, most where the gap is wide. Our tests of the index and the Abbe number were with HSE06's gap."], "structure": {"cell": {"a": 3.183, "c": 5.183}, "sites": [["Ga", "2b", "1/3", "2/3", 0], ["N", "2b", "1/3", "2/3", 0.3769]], "relaxed_in": "r²SCAN", "starting_structure": "a calculated one from the Materials Project"}, "values": {"photon_energy_at_which_absorption_reaches_1_per_μm_in_eV": 3.52, "height_of_the_onset_of_absorption_above_the_band_gap_in_eV": 0.02, "Kane_energy_of_the_transition_across_the_least_direct_gap_in_eV": 7.26, "spread_of_the_onset_of_absorption_between_polarisations_in_eV": 0.03, "absorption_coefficient_at_589_nm_in_per_μm": 0, "limiting_solar_efficiency_of_a_film_500_nm_thick_in_%": 1.2, "refractive_index_at_589_nm": 2.25, "refractive_index_at_589_nm_if_that_lies_below_the_direct_gap": 2.25, "long-wave_refractive_index_by_independent_particles": 2.19, "electronic_permittivity_by_independent_particles": 4.81, "birefringence_at_589_nm": 0.028, "birefringence_at_589_nm_if_that_lies_below_the_direct_gap": 0.028, "long-wave_birefringence_by_independent_particles": 0.025, "Abbe_number": 26.5, "band_gap_by_G₀W₀_to_which_the_spectrum_is_moved_in_eV": 3.5}, "notes_on_the_results": {"notes": ["Optical spectrum by independent particles, in the DFT code with r²SCAN, without excitons, local fields, phonons or spin–orbit coupling. Every transition is moved up by 1.15 eV, which makes the least direct gap the same as in G₀W₀ from r²SCAN, 3.50 eV. That is also its band gap.", "The transition across r²SCAN's least direct gap, at Γ, is allowed: its Kane energy 2|p|²/m is 7.26 eV, as a mean over polarisations (11 across c and 0.00 along c). That is summed over the 2 transitions within about 0.03 eV of the lowest. Another strong one lies only 0.03 eV higher, and isn't counted.", "Averaged over polarisations, absorption reaches 1 per μm (10⁴ cm⁻¹) at 3.52 eV, which is 0.02 eV above the band gap of 3.50 eV, and 10 per μm at 4.37 eV. At 589 nm (2.10 eV) there is none.", "The polarisations' onsets lie close together: their spread, from where one reaches 1 per μm to where all do, is 0.03 eV.", "Up to 10 eV, the mean ε₂ has peaks of 6.8 at 7.5 eV, 7.3 at 8.3 eV and 7.9 at 9.6 eV.", "With the ions held, the mean permittivity is 4.81 in the static limit, for a long-wave index of 2.19 and a birefringence of 0.025. At 589 nm the mean refractive index is 2.25 (2.24 across c and 2.27 along c), with a birefringence of 0.028. The mean index rises by 0.0473 from 656 to 486 nm, for an Abbe number of 26.5.", "So wide a gap takes little sunlight: a film 500 nm thick would have a limiting efficiency of 1.2%."]}, "run_times": {"this_calculation": ["G₀W₀@r²SCAN quasiparticle energies with their ground state, 6 runs (4 atoms): from 13 s (18 k-points, 121 bands, 100 eV screening cutoff) to 13 min (18 k-points, 852 bands, 400 eV screening cutoff) on 4 vCPUs (Intel Xeon), summing to 20 min.", "r²SCAN single point with band energies (4 atoms, 245 k-points, bands at 25 k-points): 7 s on 4 vCPUs (Intel Xeon).", "r²SCAN single point with independent-particle optics, 2 runs (4 atoms, 486 k-points): 6 s (1 k-point for the optics, 7 empty bands) and 26 s (12 empty bands) on 4 vCPUs (Intel Xeon).", "Together these used 84 vCPU-minutes."]}}